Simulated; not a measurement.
{"title": "A matched pair for the selective deposition of Ru: Ru(dmbd)(CO)₃, with no inhibitor, on WC(0001) and on SiOCH", "precursor": "Ru(dmbd)(CO)₃ [tricarbonyl(2,3-dimethylbutadiene)ruthenium]", "co-reactant": "H₂ [hydrogen]", "series": ["Selective deposition: Ru(dmbd)(CO)₃ [tricarbonyl(2,3-dimethylbutadiene)ruthenium], with no inhibitor, on two surfaces. The first is each member in turn, and the second is methylated amorphous SiO₂ (a model of SiOCH), with 2.8 Si–CH₃ and 1.4 OH per nm²"], "method": "Plane-wave PAW DFT, on periodic slabs. Learned potentials quenched any glass and proposed the poses and paths, and r²SCAN+rVV10 refined the lowest, so it gives the structures, bond lengths and charges. The other functionals' energies are single points on those structures, with hybrids only where the slab has a gap. A lower pose or path may exist, and only a few sorts of first reaction were searched.", "known_errors": "Such calculations failed our test of whether they predict a measured selectivity. A kinetic rule, which we fixed beforehand, turned their energies into a call of growth on one surface, on the other, or with no selectivity. It was right for 22 of 50 published cases (44%), where always saying “no selectivity” is right for 25. Of the 25 selective cases it got 6 and had 3 backwards, and it called 9 of the other 25 selective. Where all the functionals agreed it was right for 19 of 38. On 24 further cases it got 11, as does that same guess. This tests the slabs, the energies and that rule together, and says nothing of any one energy's accuracy. The simpler comparisons of rates that are given here weren't tested themselves, and neither they nor the methods' agreement should be read as a forecast of whether or where a film grows. Each surface is one small, ideal patch, which is taken to stay as it is. A rate is that of the most reactive site that was found, however scarce, so a face with few such sites can seem as reactive as one with many. Steps, grain boundaries, dirt, later reactions, the precursor's decomposition in the gas and the growth of nuclei are left out, so a ratio of first steps' rates isn't a film's selectivity. This method's transition states missed our check against measurements: r²SCAN+rVV10 put 18 of 19, mostly of small molecules on silicon and metals, lower against the gas than experiments do, and was off by 0.38 eV on average (76% of their mean size, or 3.7 decades in a rate at 250 °C), and rev-vdW-DF2 by 0.30 eV (59%). A second check judged r²SCAN+rVV10's mean errors by pass marks that we fixed beforehand. Its measurements are mostly of small molecules, and its desorptions mostly of weakly bound ones, near 200 K. The 55 free-energy barriers to desorption from metals were 22% off, mostly too high, which passes, but is no better than guessing one value for all (rev-vdW-DF2 was 30% off, mostly too low, and misses). Without Au and Ag r²SCAN+rVV10's error is 32%, which would miss. The 31 on bare oxides and graphite were 18% off, which passes (rev-vdW-DF2 was 29% off, and misses). The 20 prefactors of desorption were 1.5 decades off, mostly too high, which only just passes, but is no better than guessing one value for all. The 16 free-energy barriers to a first reaction on metals were 26% off, mostly too low, which misses (rev-vdW-DF2 was 26% off, mostly too low, and misses). The 14 free-energy barriers to a layer's decomposition on metals were 51% off, mostly too high, which misses, and is no better than guessing one value for all (rev-vdW-DF2 was 50% off, and misses). The worst was four times too high, in a perfect layer that left its fragments no free site, and 3 more layers gave no value. The 10 chances that a precursor reacts at a collision were 4.2 decades off, too high in 8, which misses, and is no better than guessing one value for all (rev-vdW-DF2 was 4.0 decades off, too high in 8, and misses). About half of those references are our estimates from the dose that saturates a face, whereas the calculation is for its best site. The 12 chances that H₂ or CH₄ reacts at a collision with a metal were 1.6 decades off, too high in 12, which passes (rev-vdW-DF2 was 1.0 decades off, too high in 10, and passes). The 43 full layers' densities were 27% off, which misses. On metals the outcome was right for 42 of 43 molecules that react on heating, and 18 of 27 that leave whole, which misses. Another 5 of its slowest cases hadn't ended. No rate was checked for a precursor of Mo, Ru or Hf, on a native oxide, or for any precursor on a layer. The SiOCH slab may not be in its lowest form. ", "definitions": "Energies are electronic ones, in eV, with no zero-point term. A binding energy, a top and a reaction energy count from the surface and the molecule apart, and are negative where they lie lower. A reaction's top is its highest saddle, or what stands in for one, and its products may lie higher still. Its barrier is that top above the whole molecule's bound state, as it's given. No barrier was searched between that state and the gas or a path's start, so the desorption barrier is taken as the binding's size. A reaction's values are those of the site where its path was followed, and its product may lie lower at another. A table of the fastest reaction's rates takes each method's own fastest at each temperature. A star marks what is bound to the surface, and ·H a molecule or ligand that has taken up a hydrogen.", "rates": {"about": "Rates are by transition-state theory, from each named method's energies on r²SCAN+rVV10's structures, with a value for each temperature. The spread is the range of the methods' logarithms. rev-vdW-DF2 and optB88-vdW are close kin, so their agreement shows little. Gases are ideal, with their translation, rigid rotation, symmetry number and spin. Calculated vibrations are r²SCAN+rVV10's harmonic ones, of the whole molecule and of the surface's light atoms that it engages. A small imaginary one counts as real, and any under 50 cm⁻¹ is raised to that. Estimated vibrations come from a rule of ours, which turns a gas's rigid motions into soft vibrations and is fitted to calculated ones, so their prefactors are only typical ones. On 919 calculated states, most of them outside that fit, it misses the free energy's thermal part by 12% on average (about 13-fold in a rate at 280 °C), and by far more with bulky ligands, so it's shifted to match a like calculated state where there is one. Where H₂ meets a precursor's fragment, the estimate for a top or an added product is instead the median of the like calculated ones, which misses those by 7% on average. Every site is taken to cover 0.2 nm², to match the calculated one, to ignore its neighbours and to trap each molecule that strikes it while it's empty. Desorption follows from that by detailed balance. “At once” marks a constant over kT/h, about 10¹³ s⁻¹, where this theory fails and no spread is given. A reaction's rate is how fast an unreacted site is converted for good, if that were its only reaction. A product can fall back until its by-product leaves, or until a further step uses it up, which is assumed to take a second. Only the time that a site spends unreacted is counted, so a rate can exceed that step's. An H atom that splits off an arriving molecule on a metal is assumed not to return. The rate includes the wait for a molecule, so it can't exceed the collisions, and methods that all reach that limit may still differ on the barrier. Tunnelling, other conformers and a weakly bound molecule's free gliding are left out, so the spread isn't the whole error. These are single steps on an ideal face, and not rates of growth.", "celsius": [150, 250, 350], "pressures_Pa": {"precursor": 10, "co-reactant": 100}}, "surfaces": {"WC(0001)": {"is": "bare WC(0001), ending in W", "work_function_eV": {"r²SCAN+rVV10": 5.17}}, "SiOCH": {"is": "methylated amorphous SiO₂ (a model of SiOCH), with 2.8 Si–CH₃ and 1.4 OH per nm²", "note": "This is one patch of 1.5 nm² of one glass, whose sites differ from each other and from other patches'. It has strained small rings, and hollows about 5 Å deep. Its methyls are all on top, where a real low-k film also has them inside, and often pores.", "slab's_band_edges_from_the_vacuum_eV": {"r²SCAN+rVV10": {"highest_filled": -7.73, "lowest_empty": -1.43}, "HSE06-D3(BJ)": {"highest_filled": -8.57, "lowest_empty": -1.24}}}}, "precursor_on_the_clean_surfaces": {"WC(0001)": {"cell": "0.88 nm², 84 atoms before the gas, 3×3 k-points and 540 eV", "whole_molecule": {"held_by": "8 bonds between its C and the face's W and 3 bonds between its O and the face's W", "shortest_distances_Å": {"its C to the face's W": 2.15, "its O to the face's W": 2.16}, "its_most_stretched_bond": "C–O, by 10%", "bader_charge_of_the_bound_molecule_e": -2.71, "binding_energy_eV": {"r²SCAN+rVV10": -5.62, "rev-vdW-DF2": -5.17, "optB88-vdW": -4.99, "spread": "0.63 eV (11%)"}, "vibrations": "calculated", "desorption": {"log10_prefactor_per_second_at_250_C": 21.7, "log10_rate_constant_per_second": {"r²SCAN+rVV10": [-45.1, -32.3, -23.6], "rev-vdW-DF2": [-39.7, -28.0, -20.0], "optB88-vdW": [-37.6, -26.3, -18.6], "spread": [7.5, 6.0, 5.0]}}}, "fastest_reaction_by_r²SCAN+rVV10_at_250_C": {"equation": "Ru(dmbd)(CO)₃ → C₉H₉O₃Ru* + H*, by C–H scission", "doubts": ["Some of these results are doubtful; see the notes after them."], "sort": "scission of one of its C–H bonds", "lengths_at_its_top_Å": {"C–H, parting": 1.64}, "bader_charge_of_the_gas's_atoms_at_its_end_e": -3.23, "barrier_eV": {"r²SCAN+rVV10": 0.89, "rev-vdW-DF2": 0.85, "optB88-vdW": 0.93, "spread": "0.08 eV (9%)"}, "top_eV": {"r²SCAN+rVV10": -4.73, "rev-vdW-DF2": -4.32, "optB88-vdW": -4.07, "spread": "0.66 eV (14%)"}, "reaction_energy_eV": {"r²SCAN+rVV10": -6.45, "rev-vdW-DF2": -5.96, "optB88-vdW": -5.73, "spread": "0.72 eV (11%)"}, "vibrations": "calculated and estimated", "log10_prefactor_per_second_at_250_C": 13.3, "notes_on_the_results": {"doubts": ["Another proposed path, which might be lower, came to nothing in DFT.", "On its path the molecule comes near its periodic image, so the values include that contact.", "Its reaction energy is that of a lower form of the product, to which no way was calculated."]}}, "log10_rate_of_the_fastest_reaction_per_site_per_second": {"r²SCAN+rVV10": [4.1, 4.1, 4.1], "rev-vdW-DF2": [4.2, 4.1, 4.1], "optB88-vdW": [4.0, 4.1, 4.1], "spread": [0.2, 0.0, 0.0]}, "other_reactions": [{"equation": "Ru(dmbd)(CO)₃ → Ru(dmbd)(CO)₂* + CO*", "doubts": ["Some of these results are doubtful; see the notes after them."], "r²SCAN+rVV10": {"top_eV": -4.78, "reaction_energy_eV": -5.33}, "notes_on_the_results": {"doubts": ["At 250 °C its product mostly falls back.", "Another proposed path, which might be lower, came to nothing in DFT.", "Its reaction energy is that of a lower form of the product, to which no way was calculated."]}}]}, "SiOCH": {"cell": "1.45 nm², 109 atoms before the gas, 1×1 k-points and 540 eV", "whole_molecule": {"held_by": "1 hydrogen bond between its O and the face's H", "shortest_distances_Å": {"its O to the face's H": 2.14}, "bader_charge_of_the_bound_molecule_e": 0.0, "binding_energy_eV": {"r²SCAN+rVV10": -0.69, "rev-vdW-DF2": -0.59, "optB88-vdW": -0.89, "HSE06-D3(BJ)": -0.77, "ωB97M-V": -0.72, "spread": "0.30 eV (43%)"}, "vibrations": "calculated", "desorption": {"log10_rate_constant_per_second": {"r²SCAN+rVV10": [11.8, "at once", "at once"], "rev-vdW-DF2": [12.9, "at once", "at once"], "optB88-vdW": [9.3, 11.1, 12.3], "HSE06-D3(BJ)": [10.8, 12.3, "at once"], "ωB97M-V": [11.3, 12.7, "at once"], "spread": [3.6, null, null]}}}, "fastest_reaction_by_r²SCAN+rVV10_at_250_C": {"equation": "O–H* + Ru(dmbd)(CO)₃ → O–Ru(CO)₃(dmbd·H)*", "doubts": ["Some of these results are doubtful; see the notes after them."], "sort": "addition of the face's O–H to its dmbd ligand and its Ru", "lengths_at_its_top_Å": {"O–H, parting": 1.56, "H–C, forming": 1.22, "Ru–O, forming": 2.97}, "bader_charge_of_the_gas's_atoms_at_its_end_e": 0.7, "barrier_eV": {"r²SCAN+rVV10": 1.22, "rev-vdW-DF2": 1.19, "optB88-vdW": 1.19, "HSE06-D3(BJ)": 1.28, "ωB97M-V": 1.23, "spread": "0.09 eV (7%)"}, "top_eV": {"r²SCAN+rVV10": 0.53, "rev-vdW-DF2": 0.6, "optB88-vdW": 0.3, "HSE06-D3(BJ)": 0.51, "ωB97M-V": 0.5, "spread": "0.30 eV (57%)"}, "reaction_energy_eV": {"r²SCAN+rVV10": -0.7, "rev-vdW-DF2": -0.55, "optB88-vdW": -0.91, "HSE06-D3(BJ)": -0.66, "ωB97M-V": -0.73, "spread": "0.36 eV (51%)"}, "vibrations": "calculated", "log10_prefactor_per_second_at_250_C": 12.1, "notes_on_the_results": {"doubts": ["By r²SCAN+rVV10 at 250 °C its product mostly falls back, so its rate rests on the assumed further step, and would be higher if that is quicker.", "A path with a saddle 0.34 eV lower was passed over, for its poorer product or its other stages."]}}, "log10_rate_of_the_fastest_reaction_per_site_per_second": {"r²SCAN+rVV10": [-9.1, -9.5, -9.6], "rev-vdW-DF2": [-10.1, -10.9, -9.9], "optB88-vdW": [-6.3, -7.4, -7.6], "HSE06-D3(BJ)": [-9.0, -9.9, -9.7], "ωB97M-V": [-8.7, -9.1, -9.5], "spread": [3.8, 3.5, 2.3]}, "other_reactions": [{"equation": "Ru(dmbd)(CO)₃ → Ru(dmbd)(CO)₂* + CO", "r²SCAN+rVV10": {"top_eV": 0.94, "reaction_energy_with_the_by_product_in_the_gas_eV": 1.06}}]}}, "co_reactant_on_the_clean_surface": {"WC(0001)": {"cell": "0.88 nm², 84 atoms before the gas, 3×3 k-points and 510 eV", "whole_molecule": {"held_by": "2 bonds between its H and the face's W", "shortest_distances_Å": {"its H to the face's W": 1.9}, "its_most_stretched_bond": "H–H, by 14%", "bader_charge_of_the_bound_molecule_e": -0.13, "binding_energy_eV": {"r²SCAN+rVV10": -0.54, "rev-vdW-DF2": -0.45, "optB88-vdW": -0.41, "spread": "0.13 eV (24%)"}, "vibrations": "calculated", "desorption": {"log10_prefactor_per_second_at_250_C": 14.5, "log10_rate_constant_per_second": {"r²SCAN+rVV10": [9.1, 10.2, 10.9], "rev-vdW-DF2": [10.1, 11.0, 11.5], "optB88-vdW": [10.7, 11.4, 11.9], "spread": [1.6, 1.2, 1.0]}}}, "fastest_reaction_by_r²SCAN+rVV10_at_250_C": {"equation": "H₂ → H* + H*", "doubts": ["Some of these results are doubtful; see the notes after them."], "sort": "scission of its H–H bond", "lengths_at_its_top_Å": {"H–H, parting": 1.17}, "bader_charge_of_the_gas's_atoms_at_its_end_e": -1.15, "barrier_eV": {"r²SCAN+rVV10": 0.18, "rev-vdW-DF2": 0.19, "optB88-vdW": 0.21, "spread": "0.03 eV (17%)"}, "top_eV": {"r²SCAN+rVV10": -0.35, "rev-vdW-DF2": -0.26, "optB88-vdW": -0.2, "spread": "0.15 eV (43%)"}, "reaction_energy_eV": {"r²SCAN+rVV10": -2.3, "rev-vdW-DF2": -2.0, "optB88-vdW": -1.91, "spread": "0.39 eV (17%)"}, "vibrations": "calculated", "log10_prefactor_per_second_at_250_C": 12.6, "notes_on_the_results": {"doubts": ["Its reaction energy is that of a lower form of the product, to which no way was calculated."]}}, "log10_rate_of_the_fastest_reaction_per_site_per_second": {"r²SCAN+rVV10": [6.3, 6.2, 6.1], "rev-vdW-DF2": [6.2, 6.1, 5.9], "optB88-vdW": [6.1, 5.9, 5.6], "spread": [0.2, 0.3, 0.5]}}}, "co_reactant_on_what_the_precursor_leaves_at_250_C": {"SiOCH": {"the_fragment": "It's the product of O–H* + Ru(dmbd)(CO)₃ → O–Ru(CO)₃(dmbd·H)*. The fragment is taken as given. By r²SCAN+rVV10 at 250 °C and 10 Pa it forms at 10^-7.8 s⁻¹ for each site, and falls back at 10^1.6 s⁻¹. ·H₂ marks a ligand that has taken up two hydrogens. An atom that is called the face's may be the fragment's.", "cell": "1.45 nm², 132 atoms before the gas, 1×1 k-points and 540 eV", "whole_molecule": {"held_by": "no bond or hydrogen bond, going by distances", "shortest_distances_Å": {"its H to the face's O": 2.68}, "bader_charge_of_the_bound_molecule_e": 0.0, "binding_energy_eV": {"r²SCAN+rVV10": -0.07, "rev-vdW-DF2": -0.08, "optB88-vdW": -0.1, "HSE06-D3(BJ)": -0.08, "ωB97M-V": -0.08, "spread": "0.03 eV"}, "vibrations": "calculated", "desorption": {"log10_prefactor_per_second_at_250_C": 12.6, "log10_rate_constant_per_second": {"r²SCAN+rVV10": [12.8, 12.8, 12.7], "rev-vdW-DF2": [12.7, 12.7, 12.7], "optB88-vdW": [12.4, 12.5, 12.5], "HSE06-D3(BJ)": [12.7, 12.7, 12.6], "ωB97M-V": [12.7, 12.7, 12.7], "spread": [0.4, 0.3, 0.2]}}}, "fastest_reaction_by_r²SCAN+rVV10_at_250_C": {"equation": "Ru(CO)₃(dmbd·H)* + H₂ → RuH(CO)₃* + dmbd·H₂", "doubts": ["Some of these results are doubtful; see the notes after them."], "sort": "transfer of its hydrogen to the fragment's dmbd·H", "lengths_at_its_top_Å": {"H–H, parting": 1.06, "H–C, forming": 1.55, "Ru–H, forming": 1.7}, "barrier_eV": {"r²SCAN+rVV10": 1.05, "rev-vdW-DF2": 1.06, "optB88-vdW": 1.09, "HSE06-D3(BJ)": 0.91, "ωB97M-V": 1.07, "spread": "0.18 eV (17%)"}, "top_eV": {"r²SCAN+rVV10": 0.98, "rev-vdW-DF2": 0.98, "optB88-vdW": 0.98, "HSE06-D3(BJ)": 0.82, "ωB97M-V": 0.99, "spread": "0.17 eV (17%)"}, "reaction_energy_with_the_by_product_in_the_gas_eV": {"r²SCAN+rVV10": 0.89, "rev-vdW-DF2": 0.85, "optB88-vdW": 1.04, "HSE06-D3(BJ)": 0.66, "ωB97M-V": 0.86, "spread": "0.38 eV (43%)"}, "the_same_with_the_product_settled_to_a_lower_form_which_the_rates_do_not_use_eV": {"r²SCAN+rVV10": 0.75, "rev-vdW-DF2": 0.75, "optB88-vdW": 0.87, "HSE06-D3(BJ)": 0.5, "ωB97M-V": 0.71, "spread": "0.37 eV (49%)"}, "desorption_barrier_of_the_by_product_eV": {"r²SCAN+rVV10": 0.79, "rev-vdW-DF2": 0.71, "optB88-vdW": 0.96, "HSE06-D3(BJ)": 0.74, "ωB97M-V": 0.87, "spread": "0.25 eV (32%)"}, "vibrations": "calculated", "log10_prefactor_per_second_at_250_C": 11.5, "notes_on_the_results": {"doubts": ["A stretch of its way has no located saddle, and a higher one may lie there."]}}, "log10_rate_of_the_fastest_reaction_per_site_per_second": {"r²SCAN+rVV10": [-7.3, -4.9, -3.1], "rev-vdW-DF2": [-7.3, -4.8, -2.8], "optB88-vdW": [-6.9, -4.2, -2.4], "HSE06-D3(BJ)": [-5.4, -3.5, -2.1], "ωB97M-V": [-5.7, -3.1, -1.3], "spread": [1.9, 1.8, 1.8]}, "other_reactions": [{"equation": "Ru(CO)₃(dmbd·H)* + H₂ → RuH(CO)₃(dmbd·H)* + H*, with that H on an atom that held the fragment", "r²SCAN+rVV10": {"top_eV": 1.14, "reaction_energy_eV": 0.38}, "notes_on_the_results": {"doubts": ["At 250 °C its product mostly falls back."]}}, {"equation": "Ru(CO)₃(dmbd·H)* + H₂ → Ru(CO)₂(dmbd·H)(H₂)* + CO", "doubts": ["Some of these results are doubtful; see the notes after them."], "r²SCAN+rVV10": {"top_eV": 1.34, "reaction_energy_with_the_by_product_in_the_gas_eV": 1.06}, "notes_on_the_results": {"doubts": ["Its saddle is very loose, or another motion's."]}}]}}, "comparison": {"about": "These are calculated steps on ideal slabs, and no forecast of whether or where a film grows, even where the methods agree. A rule that we built on such steps called 22 of 50 published cases of selective deposition rightly (44%), where always saying “no selectivity” gets 25. What follows comes from the same states as the rates above. The precursor's uptake is how often an empty site gains it for at least a second. Where the bound molecule stays that long, every collision is assumed to count, less any that a calculated saddle before that state turns back. Otherwise it's the collisions times the chance of its likeliest reaction that leaves its central atom there. It has a range where a product can fall back or carry that atom off, or where the whole molecule, if it ignored its neighbours, would fill most sites but leaves within a second, as the further step that uses that state up takes a second or no time. Where r²SCAN+rVV10 has a by-product leave within that second, its calculated exit is the further step, and gives no range.", "log10_of_the_precursor's_uptake_on_WC(0001)_over_that_on_SiOCH": {"r²SCAN+rVV10": [13.3, "12.0 to 13.6", "11.1 to 13.7"], "rev-vdW-DF2": [14.3, "12.6 to 15.0", "11.6 to 14.0"], "optB88-vdW": [10.5, "9.7 to 11.5", "9.2 to 11.7"], "spread": [3.8, 3.5, 2.4]}, "at_250_C": "By r²SCAN+rVV10, on WC(0001) the precursor binds by 5.6 eV and stays, and is assumed to be taken up at every collision, which is an upper limit, as any barrier on its way in is left out. On SiOCH the precursor is taken up by reacting (O–H* + Ru(dmbd)(CO)₃ → O–Ru(CO)₃(dmbd·H)*), at about 10^-9 s⁻¹, or at about 10^-8 s⁻¹ if that product, which can fall back, is used up at once. On SiOCH that reaction may have an easier way than the one that is given, so the rate may be too low. Its calculated uptake is at least tenfold faster on WC(0001) by all 3 methods."}}